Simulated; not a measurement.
{"formula": "C14H12Cl2Te2", "space_group": "C2/c", "property": "orbital make-up of the electronic states", "method": {"name": "r²SCAN+rVV10, with Löwdin's projections of the states", "program": "our DFT code", "known_error": "In our tests on 61 crystals, our DFT code and VASP agreed within 0.05 eV on a centre and 1 point on a share nine times in ten, but another choice of orbitals often changes a share by 10 to 60% of itself, and typically moves a centre by 0.1 eV, or by 0.3 for an early metal's d and 0.7 for a metal's p."}, "notes": ["Our DFT code projects the states on free atoms' orbitals, made orthogonal by Löwdin's method, and our own script averages over energy, so counts and shares are approximate.", "A shell's centre is the mean energy of the middle 80% of its filled states, over all its element's atoms, and its marks are the means around their 10% and 90% points. Its count includes its share of the bonds, so a formally empty shell has one too.", "Energies are from the valence-band top, and states are counted down to −12 eV, or −17 for C 2p, Te 5s, Te 5p and Cl 3p. A shell may have gaps between its marks, so its centre is a mean and needn't be a level. Weight in a distant band can pull a mark far out, and the centre too.", "The shares of the highest filled and the lowest empty state are means over any states that are degenerate with them. Those within 0.3 eV can differ, since a flatter band nearby can outweigh that state.", "The rest of the states lies in shells that aren't named, such as most elements' outer s, or in no orbital, as between the atoms.", "These states are calculated without spin–orbit coupling, which would split Te 5p.", "The remaining notes are on the crystal's structure and ground state.", "In a crystal of molecules, the gap in r²SCAN+rVV10 was typically 35 to 45% narrower than by G₀W₀ in our tests."], "values": {"filled_shells": {"C 2p": {"electrons_per_atom": 3.1, "centre_eV": null, "lower_mark_eV": null, "upper_mark_eV": -1.5}, "H 1s": {"electrons_per_atom": 0.7, "centre_eV": -5.98, "lower_mark_eV": -9.8, "upper_mark_eV": -3.1}, "Te 5s": {"electrons_per_atom": 1.8, "centre_eV": -10.22, "lower_mark_eV": -12.6, "upper_mark_eV": -5.1}, "Te 5p": {"electrons_per_atom": 4.0, "centre_eV": -1.84, "lower_mark_eV": -5.7, "upper_mark_eV": -0.2}, "Cl 3p": {"electrons_per_atom": 5.2, "centre_eV": -3.19, "lower_mark_eV": -6.2, "upper_mark_eV": -2.0}}, "shares_within_0.3_eV_of_the_valence_band_top_percent": {"Te 5p": 87, "C 2p": 8, "Te 5s": 1, "Cl 3p": 1, "the rest": 3}, "shares_within_0.3_eV_of_the_conduction_band_bottom_percent": {"Te 5p": 63, "C 2p": 26, "Te 5s": 4, "Cl 3p": 2, "H 1s": 1, "the rest": 4}, "shares_of_the_highest_filled_state_percent": {"Te 5p": 90, "C 2p": 7, "Te 5s": 1, "the rest": 2}, "shares_of_the_lowest_empty_state_percent": {"Te 5p": 63, "C 2p": 26, "Te 5s": 4, "H 1s": 1, "Cl 3p": 1, "the rest": 5}}, "structure": {"cell": {"a": 23.887, "b": 8.037, "c": 7.662, "beta": 97.86}, "sites": [["C", "8f", 0.0672, 0.0376, 0.1937], ["C", "8f", 0.0884, 0.119, 0.7443], ["C", "8f", 0.0973, 0.1804, 0.2493], ["C", "8f", 0.1403, 0.1335, 0.8535], ["C", "8f", 0.1493, 0.1671, 0.3544], ["C", "8f", 0.1645, 0.2961, 0.9186], ["C", "8f", 0.1703, 0.0112, 0.4064], ["H", "8f", 0.0271, 0.0501, 0.1095], ["H", "8f", 0.0801, 0.3015, 0.2084], ["H", "8f", 0.1324, 0.3872, 0.9397], ["H", "8f", 0.1734, 0.2776, 0.3966], ["H", "8f", 0.1946, 0.2816, 0.0377], ["H", "8f", 0.2102, -0.0005, 0.9925], ["Te", "8f", 0.0404, 0.3294, 0.6403], ["Cl", "8f", 0.2047, 0.3926, 0.7583]], "relaxed_in": "r²SCAN+rVV10", "starting_structure": "a measured one from the Crystallography Open Database"}, "ground_state": {"method": "r²SCAN+rVV10", "program": "our DFT code", "energy_above_hull_meV_per_atom": 191, "magnetic_order": "none"}, "notes_on_the_results": {"notes": ["Part of C 2p lies far down, among the s bands, which pull its lower mark down to −11.8 eV, and can pull its centre too, which comes out at −5.55 eV, so neither is given as a value.", "The remaining notes are on the crystal's structure and ground state.", "Its volume ends 6% smaller than in the measured structure from which it began. The calculation leaves out thermal and zero-point expansion."]}, "run_times": {"this_property": ["Our DFT code, r²SCAN+rVV10 single point with density of states (60 atoms, 4×4×4 k-mesh, 8×8×8 k-mesh for the density of states): 3.7 min on 16 vCPUs (Intel Xeon)."]}}